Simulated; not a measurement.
{"formula": "C16H28MnN10O10", "space_group": "P-1", "property": "relaxed structure and formation energy", "method": {"name": "r²SCAN+rVV10", "program": "dft", "known_error": "On molecular and organic crystals with hydrogen in our tests, none with a Hubbard U, it put 14 formation energies 0.1 eV per atom below their measured enthalpies, and made volumes 5% too small, on average. Its competing phases and elements may have used any of our builds. Put on one zero, their energies agreed within 0.13 meV per atom in nine of ten, but about one magnetic run in fifty ended in another state."}, "notes": ["The hull is built from a list of measured and predicted phases of these elements, in the same method. Most of those were relaxed by a learned potential and then loosely by DFT, which in a few left the potential's cell as it was.", "In our tests the cohesive energies of 22 transition metals missed by 0.4 eV per atom on average, and a compound carries its elements' errors in proportion.", "The formation energy leaves out zero-point energy, which matters with so much hydrogen.", "The cohesive energy is relative to free atoms, and not to free molecules.", "An organic compound can lie far above the hull and still keep, since its bonds change only over high barriers.", "The groups are judged by their atoms' distances, and leave out bonds to metals.", "A label such as C1 counts that element's sites, in the structure's order.", "The formation energy is relative to antiferromagnetic δ-Mn (lower in r²SCAN+rVV10 than its usual form), graphite, O₂ molecules, N₂ molecules and H₂ molecules.", "Our list of phases has no other structure of this formula, so none was compared.", "Without a U, the gap in r²SCAN+rVV10 of a compound with moments on an open d shell can be several times too narrow.", "r²SCAN+rVV10 can choose the wrong magnetic order, or give one to a crystal that really has none."], "caution": "Some of these results are doubtful; see the notes after them.", "structure": {"cell": {"a": 7.55, "b": 9.028, "c": 9.112, "alpha": 95.95, "beta": 106.97, "gamma": 96.16}, "sites": [["Mn", "1a", 0, 0, 0], ["C", "2i", 0.0764, 0.857, 0.3181], ["C", "2i", 0.1411, 0.7887, 0.5867], ["C", "2i", 0.2503, 0.0725, 0.3621], ["C", "2i", 0.2554, 0.6633, 0.6005], ["C", "2i", 0.276, 0.0221, 0.5022], ["C", "2i", 0.3995, 0.6363, 0.7231], ["C", "2i", 0.4366, 0.3171, 0.8613], ["C", "2i", 0.454, 0.6001, 0.2308], ["O", "2i", 0.0084, 0.5378, 0.8173], ["O", "2i", 0.1178, 0.2357, 0.0615], ["O", "2i", 0.257, 0.9622, 0.9463], ["O", "2i", 0.3095, 0.3775, 0.8959], ["O", "2i", 0.4836, 0.1929, 0.8966], ["N", "2i", 0.1253, 0.9685, 0.2476], ["N", "2i", 0.1645, 0.885, 0.4722], ["N", "2i", 0.2121, 0.5411, 0.4897], ["N", "2i", 0.3196, 0.4406, 0.5373], ["N", "2i", 0.4343, 0.4982, 0.6785], ["H", "2i", 0.0213, 0.2435, 0.7369], ["H", "2i", -0.0067, 0.7417, 0.5531], ["H", "2i", 0.0574, 0.4927, 0.2941], ["H", "2i", 0.0556, 0.3147, 0.1018], ["H", "2i", 0.1281, 0.5007, 0.8397], ["H", "2i", 0.1879, 0.2842, 0.9994], ["H", "2i", 0.1751, 0.8591, 0.6986], ["H", "2i", 0.309, 0.1772, 0.3366], ["H", "2i", 0.3373, 0.0516, 0.9362], ["H", "2i", 0.3381, 0.9028, 0.0135], ["H", "2i", 0.3615, 0.0683, 0.6184], ["H", "2i", 0.3258, 0.5348, 0.1509], ["H", "2i", 0.4155, 0.6804, 0.3097], ["H", "2i", 0.4738, 0.7007, 0.8348]], "relaxed_in": "r²SCAN+rVV10", "before_relaxation": {"source": "a measured one from the Crystallography Open Database", "space_group": "P-1", "cell": {"a": 7.823, "b": 9.096, "c": 9.296, "alpha": 94.66, "beta": 107.53, "gamma": 95.54}, "sites": [["Mn", "1a", 0, 0, 0], ["C", "2i", 0.0779, 0.8651, 0.322], ["C", "2i", 0.1483, 0.7924, 0.5858], ["C", "2i", 0.2466, 0.0716, 0.357], ["C", "2i", 0.2584, 0.6659, 0.6002], ["C", "2i", 0.2762, 0.0202, 0.4942], ["C", "2i", 0.3928, 0.6342, 0.722], ["C", "2i", 0.4276, 0.3117, 0.8593], ["C", "2i", 0.4659, 0.6032, 0.2281], ["O", "2i", 0.0075, 0.5416, 0.8128], ["O", "2i", 0.1015, 0.235, 0.0487], ["O", "2i", 0.2553, 0.9668, 0.9572], ["O", "2i", 0.3011, 0.3679, 0.8873], ["O", "2i", 0.4782, 0.1913, 0.8981], ["N", "2i", 0.1213, 0.973, 0.2479], ["N", "2i", 0.1687, 0.8881, 0.4704], ["N", "2i", 0.2169, 0.5486, 0.4908], ["N", "2i", 0.3195, 0.4452, 0.5397], ["N", "2i", 0.4267, 0.498, 0.6804], ["H", "2i", 0.0063, 0.2176, 0.7239], ["H", "2i", 0.0219, 0.7527, 0.5608], ["H", "2i", 0.048, 0.481, 0.278], ["H", "2i", 0.058, 0.299, 0.081], ["H", "2i", 0.108, 0.506, 0.835], ["H", "2i", 0.165, 0.278, 0.994], ["H", "2i", 0.1823, 0.8528, 0.6834], ["H", "2i", 0.3027, 0.1603, 0.3397], ["H", "2i", 0.313, 0.038, 0.944], ["H", "2i", 0.322, 0.914, 0.005], ["H", "2i", 0.3548, 0.0663, 0.5866], ["H", "2i", 0.3576, 0.5471, 0.1568], ["H", "2i", 0.4291, 0.6734, 0.2937], ["H", "2i", 0.4486, 0.6939, 0.8135]]}}, "values": {"formation_energy_eV_per_atom": -0.435, "energy_above_hull_meV_per_atom": 193, "cohesive_energy_eV_per_atom": 4.57, "band_gap_eV": 2.43, "gap_is_direct": true, "least_direct_gap_eV": 2.43, "density_g_per_cm3": 1.63, "volume_Å3_per_atom": 8.99, "magnetic_order": "ferromagnetic", "kind_of_order_is_decided_in_this_method": false, "net_moment_μB_per_formula_unit": 5.0, "covalent_groups_of_non_metals_per_formula_unit": {"C8H8N5O2": 2, "H2O": 6}, "dimensions_of_bonding": 0, "is_polar": false, "nearest_neighbours_Å": {"O–H": 0.97, "C–H": 1.08, "C–O": 1.25, "N–N": 1.31, "C–N": 1.32, "Mn–O": 2.16}, "neighbours": {"Mn": "4 O (2 at 2.16 and 2 at 2.19 Å) and 2 N at 2.24 Å [MnO₄N₂ octahedron, angles 87 to 93°]", "C1": "1 H at 1.08 Å and 2 N at 1.32 and 1.35 Å (N–C–N 111°)", "C2 and C8": "2 H at 1.09 Å (108° apart), 1 N at 1.44 to 1.46 Å and 1 C at 1.49 to 1.53 Å (N–C–C 111 to 114°)", "C3, C5 and C6": "1 H at 1.08 Å, 1 C at 1.37 to 1.38 Å and 1 N at 1.35 to 1.38 Å (C–C–N 105 to 109°)", "C4": "1 N at 1.36 Å and 2 C at 1.38 and 1.49 Å", "C7": "2 O at 1.25 and 1.26 Å (125° apart) and 1 C at 1.53 Å", "O1": "2 H at 0.97 and 0.99 Å (107° apart)", "O2 and O3": "2 H at 0.98 to 0.99 Å (106 to 107° apart) and 1 Mn at 2.16 to 2.19 Å", "O4 and O5": "1 C at 1.25 to 1.26 Å", "N1": "2 C at 1.32 and 1.38 Å (106° apart) and 1 Mn at 2.24 Å", "N2": "3 C (1 at 1.35, 1 at 1.37 and 1 at 1.46 Å)", "N3": "1 N at 1.31 Å and 1 C at 1.36 Å (N–N–C 110°)", "N4": "2 N at 1.31 and 1.34 Å (107° apart)", "N5": "1 N at 1.34 Å and 2 C at 1.35 and 1.44 Å", "H1, H2, H7, H8, H11, H12, H13 and H14": "1 C at 1.08 to 1.09 Å", "H3": "1 O at 0.99 Å, facing 1 N at 1.80 Å (O–H···N 170°)", "H4, H6, H9 and H10": "1 O at 0.98 to 0.99 Å, facing 1 O at 1.64 to 1.73 Å (O–H···O 166 to 177°)", "H5": "1 O at 0.97 Å, facing 1 O at 1.85 Å (O–H···O 161°)"}, "lowest_mixture_of_other_formulas": [{"formula": "NH4CH2O2N", "space_group": "Ibam", "share_of_atoms": 0.733, "formation_energy_eV_per_atom": -0.731, "structure_is_from": "the Materials Project"}, {"formula": "C", "share_of_atoms": 0.172}, {"formula": "C3H6N6", "space_group": "P2_1/c", "share_of_atoms": 0.038, "formation_energy_eV_per_atom": -0.23}, {"formula": "Mn3O4", "space_group": "I4_1/amd", "share_of_atoms": 0.036, "formation_energy_eV_per_atom": -2.125}, {"formula": "NH3", "space_group": "P2_13", "share_of_atoms": 0.021, "formation_energy_eV_per_atom": -0.365, "structure_is_from": "the Materials Project"}], "energy_above_that_mixture_meV_per_atom": 193}, "measured": ["Measured at an unlisted temperature: a = 7.823 Å, b = 9.096 Å, c = 9.296 Å, α = 94.66°, β = 107.53° and γ = 95.54° (Yu et al., CrystEngComm, 2016; COD 7223921). The relaxed volume is 6.2% smaller. In the measured cell, the relaxed fractional coordinates put every atom but H within 0.15 Å of its measured place, and every H within 0.29 Å. A measured place of H is often rough, above all where it was found with X-rays, which hardly see H and put it too near the atom that it is bonded to."], "notes_on_the_results": {"notes": ["DFT reaches this structure both by itself and after a learned potential has taken the relaxation's first steps. No distortion of lower symmetry was looked for, except any that an order of spins or orbitals brings, so the crystal may be unstable against one.", "Its volume ends 6% smaller than in the measured structure from which it began. The calculation leaves out thermal and zero-point expansion.", "The strongest bonds, judged by their lengths, form separate MnC₁₆O₈N₁₀H₂₄ and H₂O groups, and the shortest contact between those is O–H at 1.64 Å. Between atoms other than H it is O–O at 2.62 Å.", "The magnetic order is undecided, since the lowest states are too close to rank with confidence. The spins lie 7.6 Å or more apart and hardly couple, so they would be paramagnetic at all but the lowest temperatures.", "The band gap is direct, at the zone-boundary point k = (0.5, 0, −0.5). Both edges of the gap belong to the majority spin. The conduction bands are as low at the zone-boundary point k = (0.5, 0, 0), to within 0.01 eV. Here k is in the reciprocal axes of the conventional cell."]}, "run_times": {"relaxation_and_ground_state": ["The learned potential PET-OMat, first guess at the structure, which DFT may not use (65 atoms): 23 s on 4 vCPUs (Intel Xeon).", "r²SCAN+rVV10 single point, 17 runs (spin-polarised): from 9 s (65 atoms, 12 k-points, light settings) to 2.5 min (65 atoms, 72 k-points) on 16 vCPUs, summing to 6.9 min.", "r²SCAN+rVV10 relaxation, 5 runs (spin-polarised): from 32 s (65 atoms, 12 k-points, 13 steps) to 79 s (130 atoms, 36 k-points, 2 steps) on 16 vCPUs (AMD EPYC), summing to 4.8 min.", "r²SCAN+rVV10 single point with band energies, 2 runs (65 atoms, 72 k-points, spin-polarised): 76 s (bands at 69 k-points) and 2.1 min (bands at 77 k-points) on 16 vCPUs.", "Together these used 4.0 vCPU-hours."]}}